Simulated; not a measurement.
{"material": "amorphous Nb₂Si₂O₉ on 4H-SiC", "family": "amorphous insulators on GaN and silicon carbide", "design": {"channel": "4H-SiC", "host": "Nb", "guest": "Si", "share": 0.5, "nitrogen": 0}, "what": "one periodic stack of amorphous Nb₂Si₂O₉ and 4H-SiC(0001), with two interfaces", "formula": "Nb16C120H24O84Si136", "method": "Quenched from the melt with the learned potential PET-MAD, and partly relaxed in r²SCAN with the channel's inner planes held. The barriers use this stack's line-up, HSE06 edges for the channel, and dielectric-dependent PBE0 edges for the vibrating glass. The channel is two mirrored halves, whose backs are capped with hydrogen and face each other across a gap.", "check_against_measurements": {"summary": "Barriers for holes were compared with 18 photoemission values from three groups, mostly of simple oxides on GaN. A change of insulator within one group's values was 0.63 eV off, against 1.03 eV for predicting no change, but among the metal oxides alone it was hardly better than predicting no change. Barriers for electrons failed the same check (1.6 eV off, no better than no change), and oxynitrides, the interface's own dipole and the other properties are unchecked.", "properties": {"barrier for holes": {"bar": "missed, with an error in a change of 0.63 eV, where 0.5 was allowed and predicting no change gives 1.03", "least_change_taken_as_resolved": "0.65 eV"}}, "failed": {"barrier for electrons": "an error in a change of 1.63 eV, against a bar of 0.50 and 1.60 for predicting no change"}}, "known_limit": "Against 12 measured cases on GaN and SiC, ten of this method's conduction edges were within about 0.8 eV, as often high as low. MgO's was about 3 eV too low, and that of an oxide of Al and Ti 1.5 eV too high. So a change in the barrier for electrons between insulators was no better than predicting none.", "caveats": ["By our own rule, a cell is partly crystallised if its cations' strongest Bragg peak is over half a perfect crystal's. Glassy ones have 0.15 to 0.4 of it, and some lie between.", "The hybrid's gaps of these glasses can miss those of real films by about 2 eV either way. Silica's is 9.9 eV against a measured 8.9 (Afanas'ev and Stesmans, 2000), and MgO's barriers on GaN are 2.3 eV for holes and 0.1 for electrons, against a measured 1.2 and 2.8 (Supardan and colleagues, 2019)."], "against_photoemission": "This very pair wasn't compared. In the check's SiO₂ on 4H-SiC, the insulator's conduction edge over the channel's valence edge is 0.13 eV above one group's measured value, and the barrier for holes is 0.88 eV above one group's measured value. This design may miss by another amount.", "quench_ps": 13.8, "partly_crystallised": false, "strongest_bragg_peak_of_the_cations": 0.227, "barriers_ev": {"electrons": 0.862, "holes": 2.697}, "r2scan_gap_at_one_k_point_ev": 1.593, "largest_force_left_ev_angstrom": 0.107, "structure_from_learned_potential": {"lattice_angstrom": [[9.228, 5.328, 0.0], [-9.228, 5.328, 0.0], [0.0, 0.0, 46.866]], "sites_fractional": [["Si", 0.0048, 0.504, 0.5833], ["Si", 0.1627, 0.8295, 0.5842], ["Si", 0.0017, 0.0042, 0.5874], ["Si", 0.1721, 0.3392, 0.5845], ["Si", 0.3385, 0.6749, 0.584], ["Si", 0.3412, 0.1637, 0.5862], ["Si", 0.5022, 0.5027, 0.5831], ["Si", 0.6597, 0.8344, 0.5862], ["Si", 0.5071, 0.0032, 0.5816], ["Si", 0.6688, 0.341, 0.5834], ["Si", 0.834, 0.6693, 0.5831], ["Si", 0.832, 0.1759, 0.5862], ["C", 0.1701, 0.6689, 0.5704], ["C", 0.3329, 0.9965, 0.5715], ["C", 0.1713, 0.1682, 0.5737], ["C", 0.3371, 0.5061, 0.5712], ["C", 0.5008, 0.835, 0.5692], ["C", 0.4997, 0.334, 0.5708], ["C", 0.6683, 0.6715, 0.5711], ["C", 0.833, 0.0048, 0.5745], ["C", 0.6696, 0.1755, 0.5705], ["C", 0.8371, 0.5041, 0.5703], ["C", 0.9996, 0.8381, 0.5718], ["C", 0.002, 0.3346, 0.5716], ["Si", 0.1677, 0.6673, 0.5305], ["Si", 0.3327, 0.9991, 0.531], ["Si", 0.1674, 0.1665, 0.532], ["Si", 0.3341, 0.5014, 0.5309], ["Si", 0.4998, 0.8328, 0.5301], ["Si", 0.4995, 0.3328, 0.5308], ["Si", 0.6669, 0.668, 0.5309], ["Si", 0.8333, 0.0009, 0.5323], ["Si", 0.6677, 0.1687, 0.5305], ["Si", 0.8338, 0.5005, 0.5304], ["Si", 0.9996, 0.8346, 0.5311], ["Si", 0.9999, 0.333, 0.5311], ["C", 0.1667, 0.5, 0.5177], ["C", 0.3333, 0.8333, 0.5177], ["C", 0.1667, 1.0, 0.5177], ["C", 0.3333, 0.3333, 0.5177], ["C", 0.5, 0.6667, 0.5177], ["C", 0.5, 0.1667, 0.5177], ["C", 0.6667, 0.5, 0.5177], ["C", 0.8333, 0.8333, 0.5177], ["C", 0.6667, 1.0, 0.5177], ["C", 0.8333, 0.3333, 0.5177], ["C", 0.0, 0.6667, 0.5177], ["C", 0.0, 0.1667, 0.5177], ["Si", 0.1667, 0.5, 0.4773], ["Si", 0.3333, 0.8333, 0.4773], ["Si", 0.1667, 1.0, 0.4773], ["Si", 0.3333, 0.3333, 0.4773], ["Si", 0.5, 0.6667, 0.4773], ["Si", 0.5, 0.1667, 0.4773], ["Si", 0.6667, 0.5, 0.4773], ["Si", 0.8333, 0.8333, 0.4773], ["Si", 0.6667, 1.0, 0.4773], ["Si", 0.8333, 0.3333, 0.4773], ["Si", 0.0, 0.6667, 0.4773], ["Si", 0.0, 0.1667, 0.4773], ["C", 0.1667, 0.6667, 0.4638], ["C", 0.3333, 0.0, 0.4638], ["C", 0.1667, 0.1667, 0.4638], ["C", 0.3333, 0.5, 0.4638], ["C", 0.5, 0.8333, 0.4638], ["C", 0.5, 0.3333, 0.4638], ["C", 0.6667, 0.6667, 0.4638], ["C", 0.8333, 0.0, 0.4638], ["C", 0.6667, 0.1667, 0.4638], ["C", 0.8333, 0.5, 0.4638], ["C", 0.0, 0.8333, 0.4638], ["C", 0.0, 0.3333, 0.4638], ["Si", 0.1667, 0.6667, 0.4235], ["Si", 0.3333, 0.0, 0.4235], ["Si", 0.1667, 0.1667, 0.4235], ["Si", 0.3333, 0.5, 0.4235], ["Si", 0.5, 0.8333, 0.4235], ["Si", 0.5, 0.3333, 0.4235], ["Si", 0.6667, 0.6667, 0.4235], ["Si", 0.8333, 0.0, 0.4235], ["Si", 0.6667, 0.1667, 0.4235], ["Si", 0.8333, 0.5, 0.4235], ["Si", 0.0, 0.8333, 0.4235], ["Si", 0.0, 0.3333, 0.4235], ["C", 1.0, 0.5, 0.4102], ["C", 0.1667, 0.8333, 0.4102], ["C", 0.0, 0.0, 0.4102], ["C", 0.1667, 0.3333, 0.4102], ["C", 0.3333, 0.6667, 0.4102], ["C", 0.3333, 0.1667, 0.4102], ["C", 0.5, 0.5, 0.4102], ["C", 0.6667, 0.8333, 0.4102], ["C", 0.5, 1.0, 0.4102], ["C", 0.6667, 0.3333, 0.4102], ["C", 0.8333, 0.6667, 0.4102], ["C", 0.8333, 0.1667, 0.4102], ["Si", 1.0, 0.5, 0.3698], ["Si", 0.1667, 0.8333, 0.3698], ["Si", 0.0, 0.0, 0.3698], ["Si", 0.1667, 0.3333, 0.3698], ["Si", 0.3333, 0.6667, 0.3698], ["Si", 0.3333, 0.1667, 0.3698], ["Si", 0.5, 0.5, 0.3698], ["Si", 0.6667, 0.8333, 0.3698], ["Si", 0.5, 1.0, 0.3698], ["Si", 0.6667, 0.3333, 0.3698], ["Si", 0.8333, 0.6667, 0.3698], ["Si", 0.8333, 0.1667, 0.3698], ["C", 0.1667, 0.6667, 0.3564], ["C", 0.3333, 0.0, 0.3564], ["C", 0.1667, 0.1667, 0.3564], ["C", 0.3333, 0.5, 0.3564], ["C", 0.5, 0.8333, 0.3564], ["C", 0.5, 0.3333, 0.3564], ["C", 0.6667, 0.6667, 0.3564], ["C", 0.8333, 0.0, 0.3564], ["C", 0.6667, 0.1667, 0.3564], ["C", 0.8333, 0.5, 0.3564], ["C", 0.0, 0.8333, 0.3564], ["C", 0.0, 0.3333, 0.3564], ["H", 0.1667, 0.6667, 0.3335], ["H", 0.3333, 0.0, 0.3335], ["H", 0.1667, 0.1667, 0.3335], ["H", 0.3333, 0.5, 0.3335], ["H", 0.5, 0.8333, 0.3335], ["H", 0.5, 0.3333, 0.3335], ["H", 0.6667, 0.6667, 0.3335], ["H", 0.8333, 0.0, 0.3335], ["H", 0.6667, 0.1667, 0.3335], ["H", 0.8333, 0.5, 0.3335], ["H", 0.0, 0.8333, 0.3335], ["H", 0.0, 0.3333, 0.3335], ["Si", 0.0014, 0.5089, 0.9987], ["Si", 0.1655, 0.8351, 0.0014], ["Si", 0.0001, 0.0033, 0.9997], ["Si", 0.1662, 0.333, 0.9993], ["Si", 0.3341, 0.6734, 0.0004], ["Si", 0.3287, 0.1632, 0.9996], ["Si", 0.497, 0.4972, 0.999], ["Si", 0.6547, 0.8327, 0.998], ["Si", 0.4975, 0.0032, 0.0021], ["Si", 0.6656, 0.3303, 0.9982], ["Si", 0.8334, 0.6697, 0.9996], ["Si", 0.8354, 0.176, 0.9986], ["C", 0.1656, 0.6691, 0.014], ["C", 0.3299, 0.0004, 0.0144], ["C", 0.1661, 0.1682, 0.0139], ["C", 0.3326, 0.5018, 0.0124], ["C", 0.4982, 0.8373, 0.0148], ["C", 0.4989, 0.3308, 0.012], ["C", 0.6644, 0.6683, 0.0115], ["C", 0.8294, 0.002, 0.0107], ["C", 0.6676, 0.1688, 0.0136], ["C", 0.8305, 0.5001, 0.0124], ["C", 0.9985, 0.8357, 0.0137], ["C", 0.0023, 0.3401, 0.0122], ["Si", 0.1663, 0.6667, 0.0539], ["Si", 0.3323, 0.9999, 0.0543], ["Si", 0.1668, 0.167, 0.0537], ["Si", 0.3331, 0.5001, 0.0532], ["Si", 0.5001, 0.834, 0.0542], ["Si", 0.5, 0.3328, 0.0531], ["Si", 0.6663, 0.6671, 0.0529], ["Si", 0.8322, 0.0003, 0.0526], ["Si", 0.6674, 0.1673, 0.0537], ["Si", 0.8326, 0.4996, 0.0532], ["Si", 0.9998, 0.8339, 0.0538], ["Si", 0.0006, 0.3349, 0.0531], ["C", 0.1667, 0.5, 0.067], ["C", 0.3333, 0.8333, 0.067], ["C", 0.1667, 1.0, 0.067], ["C", 0.3333, 0.3333, 0.067], ["C", 0.5, 0.6667, 0.067], ["C", 0.5, 0.1667, 0.067], ["C", 0.6667, 0.5, 0.067], ["C", 0.8333, 0.8333, 0.067], ["C", 0.6667, 1.0, 0.067], ["C", 0.8333, 0.3333, 0.067], ["C", 0.0, 0.6667, 0.067], ["C", 0.0, 0.1667, 0.067], ["Si", 0.1667, 0.5, 0.1074], ["Si", 0.3333, 0.8333, 0.1074], ["Si", 0.1667, 1.0, 0.1074], ["Si", 0.3333, 0.3333, 0.1074], ["Si", 0.5, 0.6667, 0.1074], ["Si", 0.5, 0.1667, 0.1074], ["Si", 0.6667, 0.5, 0.1074], ["Si", 0.8333, 0.8333, 0.1074], ["Si", 0.6667, 1.0, 0.1074], ["Si", 0.8333, 0.3333, 0.1074], ["Si", 0.0, 0.6667, 0.1074], ["Si", 0.0, 0.1667, 0.1074], ["C", 0.1667, 0.6667, 0.1209], ["C", 0.3333, 0.0, 0.1209], ["C", 0.1667, 0.1667, 0.1209], ["C", 0.3333, 0.5, 0.1209], ["C", 0.5, 0.8333, 0.1209], ["C", 0.5, 0.3333, 0.1209], ["C", 0.6667, 0.6667, 0.1209], ["C", 0.8333, 0.0, 0.1209], ["C", 0.6667, 0.1667, 0.1209], ["C", 0.8333, 0.5, 0.1209], ["C", 0.0, 0.8333, 0.1209], ["C", 0.0, 0.3333, 0.1209], ["Si", 0.1667, 0.6667, 0.1612], ["Si", 0.3333, 0.0, 0.1612], ["Si", 0.1667, 0.1667, 0.1612], ["Si", 0.3333, 0.5, 0.1612], ["Si", 0.5, 0.8333, 0.1612], ["Si", 0.5, 0.3333, 0.1612], ["Si", 0.6667, 0.6667, 0.1612], ["Si", 0.8333, 0.0, 0.1612], ["Si", 0.6667, 0.1667, 0.1612], ["Si", 0.8333, 0.5, 0.1612], ["Si", 0.0, 0.8333, 0.1612], ["Si", 0.0, 0.3333, 0.1612], ["C", 1.0, 0.5, 0.1745], ["C", 0.1667, 0.8333, 0.1745], ["C", 0.0, 0.0, 0.1745], ["C", 0.1667, 0.3333, 0.1745], ["C", 0.3333, 0.6667, 0.1745], ["C", 0.3333, 0.1667, 0.1745], ["C", 0.5, 0.5, 0.1745], ["C", 0.6667, 0.8333, 0.1745], ["C", 0.5, 1.0, 0.1745], ["C", 0.6667, 0.3333, 0.1745], ["C", 0.8333, 0.6667, 0.1745], ["C", 0.8333, 0.1667, 0.1745], ["Si", 1.0, 0.5, 0.2149], ["Si", 0.1667, 0.8333, 0.2149], ["Si", 0.0, 0.0, 0.2149], ["Si", 0.1667, 0.3333, 0.2149], ["Si", 0.3333, 0.6667, 0.2149], ["Si", 0.3333, 0.1667, 0.2149], ["Si", 0.5, 0.5, 0.2149], ["Si", 0.6667, 0.8333, 0.2149], ["Si", 0.5, 1.0, 0.2149], ["Si", 0.6667, 0.3333, 0.2149], ["Si", 0.8333, 0.6667, 0.2149], ["Si", 0.8333, 0.1667, 0.2149], ["C", 0.1667, 0.6667, 0.2284], ["C", 0.3333, 0.0, 0.2284], ["C", 0.1667, 0.1667, 0.2284], ["C", 0.3333, 0.5, 0.2284], ["C", 0.5, 0.8333, 0.2284], ["C", 0.5, 0.3333, 0.2284], ["C", 0.6667, 0.6667, 0.2284], ["C", 0.8333, 0.0, 0.2284], ["C", 0.6667, 0.1667, 0.2284], ["C", 0.8333, 0.5, 0.2284], ["C", 0.0, 0.8333, 0.2284], ["C", 0.0, 0.3333, 0.2284], ["H", 0.1667, 0.6667, 0.2512], ["H", 0.3333, 0.0, 0.2512], ["H", 0.1667, 0.1667, 0.2512], ["H", 0.3333, 0.5, 0.2512], ["H", 0.5, 0.8333, 0.2512], ["H", 0.5, 0.3333, 0.2512], ["H", 0.6667, 0.6667, 0.2512], ["H", 0.8333, 0.0, 0.2512], ["H", 0.6667, 0.1667, 0.2512], ["H", 0.8333, 0.5, 0.2512], ["H", 0.0, 0.8333, 0.2512], ["H", 0.0, 0.3333, 0.2512], ["Si", 0.9082, 0.6194, 0.8431], ["O", 0.2702, 0.8092, 0.8055], ["O", 0.0212, 0.7544, 0.8631], ["O", 0.5222, 0.5018, 0.6179], ["Nb", 0.801, 0.0509, 0.8966], ["Si", 0.7254, 0.7438, 0.7635], ["O", 0.7581, 0.8559, 0.7375], ["O", 0.4838, 0.0165, 0.9676], ["O", 0.3501, 0.695, 0.6204], ["O", 0.3709, 0.1474, 0.6198], ["O", 0.5798, 0.6701, 0.8683], ["O", 0.559, 0.9922, 0.7845], ["O", 0.3271, 0.3207, 0.9208], ["O", 0.8097, 0.1629, 0.6852], ["Nb", 0.0301, 0.8869, 0.8902], ["O", 0.6167, 0.386, 0.7939], ["O", 0.5728, 0.3915, 0.7136], ["O", 0.9972, 0.7967, 0.6675], ["O", 0.0086, 0.0062, 0.6232], ["Si", 0.7559, 0.2573, 0.9415], ["O", 0.8287, 0.8199, 0.8976], ["O", 0.1025, 0.919, 0.81], ["O", 0.0332, 0.3369, 0.7203], ["O", 0.2308, 0.0269, 0.864], ["O", 0.574, 0.6871, 0.7004], ["O", 0.9039, 0.2512, 0.8824], ["O", 0.5743, 0.1925, 0.7484], ["Nb", 0.7609, 0.2612, 0.655], ["O", 0.7662, 0.6325, 0.8355], ["Nb", 0.4599, 0.1438, 0.868], ["Si", 0.1292, 0.0277, 0.837], ["O", 0.3669, 0.9098, 0.6497], ["O", 0.8507, 0.4559, 0.6624], ["O", 0.342, 0.6982, 0.9667], ["O", 0.6698, 0.3125, 0.9629], ["O", 0.678, 0.778, 0.7932], ["Nb", 0.5475, 0.3525, 0.7577], ["O", 0.0087, 0.0977, 0.9099], ["O", 0.6077, 0.5593, 0.9148], ["O", 0.5451, 0.0055, 0.6149], ["O", 0.6734, 0.3681, 0.619], ["O", 0.4449, 0.1248, 0.9093], ["O", 0.6172, 0.5786, 0.7496], ["Nb", 0.0208, 0.6571, 0.6477], ["Nb", 0.6764, 0.8911, 0.7013], ["O", 0.4434, 0.1271, 0.8209], ["O", 0.457, 0.3159, 0.8556], ["Nb", 0.9632, 0.362, 0.7566], ["O", 0.3121, 0.1377, 0.9645], ["O", 0.5578, 0.18, 0.6608], ["O", 0.0191, 0.518, 0.6178], ["O", 0.4934, 0.7739, 0.8265], ["O", 0.8605, 0.6809, 0.9649], ["O", 0.3878, 0.8478, 0.9247], ["Si", 0.3846, 0.0691, 0.6498], ["O", 0.5711, 0.8856, 0.6677], ["Si", 0.6648, 0.512, 0.6323], ["Si", 0.9895, 0.2508, 0.6908], ["Si", 0.9369, 0.6625, 0.7502], ["O", 0.8052, 0.1741, 0.7626], ["O", 0.0127, 0.7245, 0.9173], ["O", 0.8237, 0.3859, 0.917], ["O", 0.7241, 0.9821, 0.8641], ["O", 0.6132, 0.8179, 0.9642], ["O", 0.6049, 0.984, 0.7269], ["O", 0.6693, 0.5464, 0.6651], ["O", 0.161, 0.644, 0.6663], ["O", 0.3984, 0.597, 0.9258], ["O", 0.2106, 0.1865, 0.8217], ["Si", 0.4706, 0.7606, 0.9403], ["Nb", 0.6064, 0.6693, 0.8288], ["O", 0.6207, 0.8226, 0.6198], ["Si", 0.1108, 0.7821, 0.7976], ["Nb", 0.2129, 0.5023, 0.6483], ["Si", 0.8256, 0.3476, 0.8831], ["O", 0.8424, 0.917, 0.6796], ["O", 0.6917, 0.1126, 0.921], ["Nb", 0.0362, 0.9918, 0.6633], ["O", 0.4632, 0.4984, 0.8154], ["O", 0.0278, 0.3562, 0.6634], ["Nb", 0.4555, 0.9173, 0.8196], ["O", 0.3661, 0.2746, 0.7706], ["O", 0.8186, 0.6465, 0.6186], ["O", 0.9867, 0.979, 0.8561], ["O", 0.0691, 0.1583, 0.6853], ["O", 0.0157, 0.0177, 0.9651], ["O", 0.6137, 0.8304, 0.9138], ["O", 0.1777, 0.9985, 0.9202], ["Si", 0.0029, 0.686, 0.9502], ["O", 0.1566, 0.8272, 0.9653], ["O", 0.846, 0.2127, 0.9641], ["Si", 0.4923, 0.8635, 0.6367], ["Si", 0.4507, 0.4808, 0.9314], ["O", 0.1621, 0.3095, 0.9645], ["Nb", 0.3506, 0.9896, 0.9376], ["Si", 0.6521, 0.713, 0.8995], ["O", 0.0987, 0.4176, 0.7809], ["Si", 0.6314, 0.0806, 0.7557], ["O", 0.8208, 0.2059, 0.6209], ["O", 0.1023, 0.7561, 0.7624], ["O", 0.3378, 0.5007, 0.6703], ["O", 0.192, 0.3665, 0.6185], ["O", 0.0058, 0.5438, 0.9638], ["O", 0.1272, 0.8008, 0.6182], ["Nb", 0.415, 0.2903, 0.8161], ["O", 0.661, 0.2486, 0.8707], ["O", 0.4536, 0.9669, 0.8583], ["O", 0.9918, 0.6332, 0.8131], ["O", 0.8735, 0.6642, 0.7181], ["Nb", 0.6733, 0.5817, 0.7056], ["O", 0.8866, 0.491, 0.7528], ["O", 0.2428, 0.0577, 0.6662], ["Nb", 0.1522, 0.163, 0.9382], ["O", 0.8883, 0.482, 0.8611], ["O", 0.4904, 0.4797, 0.9647], ["O", 0.8656, 0.7293, 0.7711]]}, "structure_after_r2scan": {"lattice_angstrom": [[9.228, 5.328, 0.0], [-9.228, 5.328, 0.0], [0.0, 0.0, 46.866]], "sites_fractional": [["Si", 0.0043, 0.5012, 0.5833], ["Si", 0.1615, 0.8267, 0.5848], ["Si", 0.0005, 0.0009, 0.5871], ["Si", 0.1716, 0.3364, 0.5846], ["Si", 0.3376, 0.6721, 0.5841], ["Si", 0.3393, 0.1611, 0.5863], ["Si", 0.5019, 0.5007, 0.5838], ["Si", 0.6599, 0.8328, 0.5865], ["Si", 0.5065, 0.0012, 0.5825], ["Si", 0.6676, 0.3383, 0.5836], ["Si", 0.833, 0.6663, 0.5836], ["Si", 0.832, 0.1737, 0.5862], ["C", 0.1694, 0.667, 0.5706], ["C", 0.3325, 0.9944, 0.5719], ["C", 0.1702, 0.1657, 0.5736], ["C", 0.337, 0.5039, 0.5714], ["C", 0.5005, 0.8336, 0.5695], ["C", 0.4986, 0.332, 0.5712], ["C", 0.6679, 0.6696, 0.5715], ["C", 0.8327, 0.0027, 0.5745], ["C", 0.6685, 0.1728, 0.5707], ["C", 0.8362, 0.5016, 0.5706], ["C", 0.9986, 0.8351, 0.572], ["C", 0.0019, 0.3326, 0.5715], ["Si", 0.1677, 0.6671, 0.5307], ["Si", 0.3326, 0.9984, 0.5313], ["Si", 0.1673, 0.166, 0.532], ["Si", 0.3343, 0.5012, 0.531], ["Si", 0.4997, 0.8327, 0.5303], ["Si", 0.4992, 0.3325, 0.531], ["Si", 0.6669, 0.6678, 0.5311], ["Si", 0.8332, 0.0005, 0.5323], ["Si", 0.6673, 0.1683, 0.5307], ["Si", 0.8337, 0.5, 0.5306], ["Si", 0.9994, 0.8339, 0.5313], ["Si", 0.9999, 0.3327, 0.5312], ["C", 0.1667, 0.5, 0.5177], ["C", 0.3333, 0.8333, 0.5177], ["C", 0.1667, 1.0, 0.5177], ["C", 0.3333, 0.3333, 0.5177], ["C", 0.5, 0.6667, 0.5177], ["C", 0.5, 0.1667, 0.5177], ["C", 0.6667, 0.5, 0.5177], ["C", 0.8333, 0.8333, 0.5177], ["C", 0.6667, 1.0, 0.5177], ["C", 0.8333, 0.3333, 0.5177], ["C", 0.0, 0.6667, 0.5177], ["C", 0.0, 0.1667, 0.5177], ["Si", 0.1667, 0.5, 0.4773], ["Si", 0.3333, 0.8333, 0.4773], ["Si", 0.1667, 1.0, 0.4773], ["Si", 0.3333, 0.3333, 0.4773], ["Si", 0.5, 0.6667, 0.4773], ["Si", 0.5, 0.1667, 0.4773], ["Si", 0.6667, 0.5, 0.4773], ["Si", 0.8333, 0.8333, 0.4773], ["Si", 0.6667, 1.0, 0.4773], ["Si", 0.8333, 0.3333, 0.4773], ["Si", 0.0, 0.6667, 0.4773], ["Si", 0.0, 0.1667, 0.4773], ["C", 0.1667, 0.6667, 0.4638], ["C", 0.3333, 0.0, 0.4638], ["C", 0.1667, 0.1667, 0.4638], ["C", 0.3333, 0.5, 0.4638], ["C", 0.5, 0.8333, 0.4638], ["C", 0.5, 0.3333, 0.4638], ["C", 0.6667, 0.6667, 0.4638], ["C", 0.8333, 0.0, 0.4638], ["C", 0.6667, 0.1667, 0.4638], ["C", 0.8333, 0.5, 0.4638], ["C", 0.0, 0.8333, 0.4638], ["C", 0.0, 0.3333, 0.4638], ["Si", 0.1667, 0.6667, 0.4235], ["Si", 0.3333, 0.0, 0.4235], ["Si", 0.1667, 0.1667, 0.4235], ["Si", 0.3333, 0.5, 0.4235], ["Si", 0.5, 0.8333, 0.4235], ["Si", 0.5, 0.3333, 0.4235], ["Si", 0.6667, 0.6667, 0.4235], ["Si", 0.8333, 0.0, 0.4235], ["Si", 0.6667, 0.1667, 0.4235], ["Si", 0.8333, 0.5, 0.4235], ["Si", 0.0, 0.8333, 0.4235], ["Si", 0.0, 0.3333, 0.4235], ["C", 1.0, 0.5, 0.4102], ["C", 0.1667, 0.8333, 0.4102], ["C", 0.0, 0.0, 0.4102], ["C", 0.1667, 0.3333, 0.4102], ["C", 0.3333, 0.6667, 0.4102], ["C", 0.3333, 0.1667, 0.4102], ["C", 0.5, 0.5, 0.4102], ["C", 0.6667, 0.8333, 0.4102], ["C", 0.5, 1.0, 0.4102], ["C", 0.6667, 0.3333, 0.4102], ["C", 0.8333, 0.6667, 0.4102], ["C", 0.8333, 0.1667, 0.4102], ["Si", 1.0, 0.5, 0.3698], ["Si", 0.1667, 0.8333, 0.3698], ["Si", 0.0, 0.0, 0.3698], ["Si", 0.1667, 0.3333, 0.3698], ["Si", 0.3333, 0.6667, 0.3698], ["Si", 0.3333, 0.1667, 0.3698], ["Si", 0.5, 0.5, 0.3698], ["Si", 0.6667, 0.8333, 0.3698], ["Si", 0.5, 1.0, 0.3698], ["Si", 0.6667, 0.3333, 0.3698], ["Si", 0.8333, 0.6667, 0.3698], ["Si", 0.8333, 0.1667, 0.3698], ["C", 0.1667, 0.6667, 0.3564], ["C", 0.3333, 0.0, 0.3564], ["C", 0.1667, 0.1667, 0.3564], ["C", 0.3333, 0.5, 0.3564], ["C", 0.5, 0.8333, 0.3564], ["C", 0.5, 0.3333, 0.3564], ["C", 0.6667, 0.6667, 0.3564], ["C", 0.8333, 0.0, 0.3564], ["C", 0.6667, 0.1667, 0.3564], ["C", 0.8333, 0.5, 0.3564], ["C", 0.0, 0.8333, 0.3564], ["C", 0.0, 0.3333, 0.3564], ["H", 0.1667, 0.6667, 0.3335], ["H", 0.3333, 0.0, 0.3335], ["H", 0.1667, 0.1667, 0.3335], ["H", 0.3333, 0.5, 0.3335], ["H", 0.5, 0.8333, 0.3335], ["H", 0.5, 0.3333, 0.3335], ["H", 0.6667, 0.6667, 0.3335], ["H", 0.8333, 0.0, 0.3335], ["H", 0.6667, 0.1667, 0.3335], ["H", 0.8333, 0.5, 0.3335], ["H", 0.0, 0.8333, 0.3335], ["H", 0.0, 0.3333, 0.3335], ["Si", 0.0004, 0.5047, 0.9993], ["Si", 0.165, 0.8313, 0.0019], ["Si", 0.9998, 0.0, 0.9999], ["Si", 0.1659, 0.3296, 0.9994], ["Si", 0.3334, 0.669, 0.0008], ["Si", 0.3285, 0.1599, 0.9999], ["Si", 0.4969, 0.4942, 0.9995], ["Si", 0.6545, 0.8294, 0.9981], ["Si", 0.4973, 0.9997, 0.0026], ["Si", 0.6653, 0.3266, 0.9985], ["Si", 0.8329, 0.6666, 0.0001], ["Si", 0.8349, 0.1719, 0.9994], ["C", 0.1654, 0.6657, 0.0141], ["C", 0.3296, 0.9973, 0.0146], ["C", 0.1659, 0.1653, 0.014], ["C", 0.3322, 0.4985, 0.0126], ["C", 0.4978, 0.834, 0.0149], ["C", 0.4987, 0.328, 0.0122], ["C", 0.6642, 0.6656, 0.0117], ["C", 0.8291, 0.9985, 0.0109], ["C", 0.6671, 0.1654, 0.0139], ["C", 0.8297, 0.4969, 0.0127], ["C", 0.9984, 0.8331, 0.0139], ["C", 0.0023, 0.337, 0.0124], ["Si", 0.1663, 0.6662, 0.054], ["Si", 0.3321, 0.9993, 0.0544], ["Si", 0.1668, 0.1666, 0.0538], ["Si", 0.3328, 0.4993, 0.0532], ["Si", 0.5, 0.8336, 0.0542], ["Si", 0.4999, 0.332, 0.0531], ["Si", 0.6662, 0.6667, 0.0529], ["Si", 0.8319, 0.9995, 0.0527], ["Si", 0.6671, 0.1667, 0.0538], ["Si", 0.8322, 0.4988, 0.0532], ["Si", 0.9998, 0.8335, 0.0539], ["Si", 0.0008, 0.3346, 0.0532], ["C", 0.1667, 0.5, 0.067], ["C", 0.3333, 0.8333, 0.067], ["C", 0.1667, 1.0, 0.067], ["C", 0.3333, 0.3333, 0.067], ["C", 0.5, 0.6667, 0.067], ["C", 0.5, 0.1667, 0.067], ["C", 0.6667, 0.5, 0.067], ["C", 0.8333, 0.8333, 0.067], ["C", 0.6667, 1.0, 0.067], ["C", 0.8333, 0.3333, 0.067], ["C", 0.0, 0.6667, 0.067], ["C", 0.0, 0.1667, 0.067], ["Si", 0.1667, 0.5, 0.1074], ["Si", 0.3333, 0.8333, 0.1074], ["Si", 0.1667, 1.0, 0.1074], ["Si", 0.3333, 0.3333, 0.1074], ["Si", 0.5, 0.6667, 0.1074], ["Si", 0.5, 0.1667, 0.1074], ["Si", 0.6667, 0.5, 0.1074], ["Si", 0.8333, 0.8333, 0.1074], ["Si", 0.6667, 1.0, 0.1074], ["Si", 0.8333, 0.3333, 0.1074], ["Si", 0.0, 0.6667, 0.1074], ["Si", 0.0, 0.1667, 0.1074], ["C", 0.1667, 0.6667, 0.1209], ["C", 0.3333, 0.0, 0.1209], ["C", 0.1667, 0.1667, 0.1209], ["C", 0.3333, 0.5, 0.1209], ["C", 0.5, 0.8333, 0.1209], ["C", 0.5, 0.3333, 0.1209], ["C", 0.6667, 0.6667, 0.1209], ["C", 0.8333, 0.0, 0.1209], ["C", 0.6667, 0.1667, 0.1209], ["C", 0.8333, 0.5, 0.1209], ["C", 0.0, 0.8333, 0.1209], ["C", 0.0, 0.3333, 0.1209], ["Si", 0.1667, 0.6667, 0.1612], ["Si", 0.3333, 0.0, 0.1612], ["Si", 0.1667, 0.1667, 0.1612], ["Si", 0.3333, 0.5, 0.1612], ["Si", 0.5, 0.8333, 0.1612], ["Si", 0.5, 0.3333, 0.1612], ["Si", 0.6667, 0.6667, 0.1612], ["Si", 0.8333, 0.0, 0.1612], ["Si", 0.6667, 0.1667, 0.1612], ["Si", 0.8333, 0.5, 0.1612], ["Si", 0.0, 0.8333, 0.1612], ["Si", 0.0, 0.3333, 0.1612], ["C", 1.0, 0.5, 0.1745], ["C", 0.1667, 0.8333, 0.1745], ["C", 0.0, 0.0, 0.1745], ["C", 0.1667, 0.3333, 0.1745], ["C", 0.3333, 0.6667, 0.1745], ["C", 0.3333, 0.1667, 0.1745], ["C", 0.5, 0.5, 0.1745], ["C", 0.6667, 0.8333, 0.1745], ["C", 0.5, 1.0, 0.1745], ["C", 0.6667, 0.3333, 0.1745], ["C", 0.8333, 0.6667, 0.1745], ["C", 0.8333, 0.1667, 0.1745], ["Si", 1.0, 0.5, 0.2149], ["Si", 0.1667, 0.8333, 0.2149], ["Si", 0.0, 0.0, 0.2149], ["Si", 0.1667, 0.3333, 0.2149], ["Si", 0.3333, 0.6667, 0.2149], ["Si", 0.3333, 0.1667, 0.2149], ["Si", 0.5, 0.5, 0.2149], ["Si", 0.6667, 0.8333, 0.2149], ["Si", 0.5, 1.0, 0.2149], ["Si", 0.6667, 0.3333, 0.2149], ["Si", 0.8333, 0.6667, 0.2149], ["Si", 0.8333, 0.1667, 0.2149], ["C", 0.1667, 0.6667, 0.2284], ["C", 0.3333, 0.0, 0.2284], ["C", 0.1667, 0.1667, 0.2284], ["C", 0.3333, 0.5, 0.2284], ["C", 0.5, 0.8333, 0.2284], ["C", 0.5, 0.3333, 0.2284], ["C", 0.6667, 0.6667, 0.2284], ["C", 0.8333, 0.0, 0.2284], ["C", 0.6667, 0.1667, 0.2284], ["C", 0.8333, 0.5, 0.2284], ["C", 0.0, 0.8333, 0.2284], ["C", 0.0, 0.3333, 0.2284], ["H", 0.1667, 0.6667, 0.2512], ["H", 0.3333, 0.0, 0.2512], ["H", 0.1667, 0.1667, 0.2512], ["H", 0.3333, 0.5, 0.2512], ["H", 0.5, 0.8333, 0.2512], ["H", 0.5, 0.3333, 0.2512], ["H", 0.6667, 0.6667, 0.2512], ["H", 0.8333, 0.0, 0.2512], ["H", 0.6667, 0.1667, 0.2512], ["H", 0.8333, 0.5, 0.2512], ["H", 0.0, 0.8333, 0.2512], ["H", 0.0, 0.3333, 0.2512], ["Si", 0.9126, 0.5968, 0.844], ["O", 0.2786, 0.7812, 0.8078], ["O", 0.0155, 0.7331, 0.8644], ["O", 0.5227, 0.5006, 0.6187], ["Nb", 0.8007, 0.0327, 0.8977], ["Si", 0.7288, 0.7001, 0.7633], ["O", 0.764, 0.7891, 0.7337], ["O", 0.4832, 0.0109, 0.968], ["O", 0.35, 0.6896, 0.6205], ["O", 0.3649, 0.1428, 0.6202], ["O", 0.5971, 0.6543, 0.8677], ["O", 0.5669, 0.9641, 0.7866], ["O", 0.3319, 0.313, 0.9215], ["O", 0.8013, 0.1584, 0.6831], ["Nb", 0.0329, 0.8749, 0.8903], ["O", 0.6242, 0.3525, 0.7941], ["O", 0.5998, 0.3694, 0.7137], ["O", 0.9905, 0.7806, 0.6689], ["O", 0.0039, 0.9966, 0.623], ["Si", 0.7527, 0.244, 0.9423], ["O", 0.8325, 0.8219, 0.8994], ["O", 0.1071, 0.8881, 0.8108], ["O", 0.0229, 0.3073, 0.7204], ["O", 0.2306, 0.0031, 0.8643], ["O", 0.5579, 0.6415, 0.7017], ["O", 0.9069, 0.2346, 0.8847], ["O", 0.6043, 0.1632, 0.7486], ["Nb", 0.7479, 0.2516, 0.6538], ["O", 0.77, 0.6047, 0.8345], ["Nb", 0.4622, 0.118, 0.8688], ["Si", 0.1323, 0.003, 0.8364], ["O", 0.3656, 0.9045, 0.6502], ["O", 0.8523, 0.4444, 0.6624], ["O", 0.3416, 0.6893, 0.967], ["O", 0.6686, 0.3033, 0.9634], ["O", 0.6803, 0.7471, 0.7916], ["Nb", 0.5627, 0.3143, 0.7571], ["O", 0.0141, 0.0924, 0.9102], ["O", 0.6121, 0.5542, 0.9162], ["O", 0.5449, 0.0026, 0.616], ["O", 0.6705, 0.3631, 0.6195], ["O", 0.4459, 0.1136, 0.9096], ["O", 0.6164, 0.5339, 0.751], ["Nb", 0.0219, 0.6467, 0.6478], ["Nb", 0.6592, 0.8414, 0.7001], ["O", 0.4503, 0.0971, 0.8216], ["O", 0.4579, 0.2868, 0.8548], ["Nb", 0.9685, 0.3244, 0.7585], ["O", 0.3108, 0.1303, 0.9649], ["O", 0.5468, 0.175, 0.6616], ["O", 0.0183, 0.5118, 0.6178], ["O", 0.5036, 0.749, 0.8277], ["O", 0.861, 0.6776, 0.9654], ["O", 0.3861, 0.838, 0.9254], ["Si", 0.3782, 0.0615, 0.6495], ["O", 0.5481, 0.8494, 0.6689], ["Si", 0.664, 0.5082, 0.6331], ["Si", 0.9783, 0.2337, 0.6896], ["Si", 0.9438, 0.6239, 0.7523], ["O", 0.8228, 0.1323, 0.7669], ["O", 0.0091, 0.7142, 0.9178], ["O", 0.8195, 0.3706, 0.9176], ["O", 0.7267, 0.9735, 0.8646], ["O", 0.6126, 0.8134, 0.9641], ["O", 0.6255, 0.9426, 0.7304], ["O", 0.673, 0.5351, 0.6663], ["O", 0.1627, 0.637, 0.6666], ["O", 0.3962, 0.586, 0.9263], ["O", 0.2182, 0.1584, 0.8203], ["Si", 0.4689, 0.7502, 0.9406], ["Nb", 0.612, 0.6418, 0.8279], ["O", 0.6223, 0.8226, 0.6202], ["Si", 0.1196, 0.7522, 0.7991], ["Nb", 0.2169, 0.4934, 0.6487], ["Si", 0.8255, 0.3268, 0.8843], ["O", 0.8253, 0.8866, 0.6788], ["O", 0.692, 0.097, 0.9225], ["Nb", 0.0289, 0.9734, 0.6624], ["O", 0.4693, 0.4675, 0.8153], ["O", 0.0371, 0.351, 0.6645], ["Nb", 0.4633, 0.8921, 0.8216], ["O", 0.3791, 0.229, 0.7692], ["O", 0.8173, 0.642, 0.6193], ["O", 0.9896, 0.9607, 0.8552], ["O", 0.0472, 0.1305, 0.6847], ["O", 0.0159, 0.0126, 0.9653], ["O", 0.6086, 0.816, 0.9131], ["O", 0.177, 0.9871, 0.9203], ["Si", 0.0012, 0.6793, 0.9509], ["O", 0.1559, 0.8208, 0.9656], ["O", 0.8465, 0.2069, 0.9651], ["Si", 0.4882, 0.8542, 0.6368], ["Si", 0.4528, 0.4736, 0.932], ["O", 0.162, 0.3036, 0.9647], ["Nb", 0.349, 0.9795, 0.9385], ["Si", 0.6567, 0.7043, 0.8995], ["O", 0.1144, 0.3848, 0.7804], ["Si", 0.6511, 0.0458, 0.758], ["O", 0.8225, 0.204, 0.6208], ["O", 0.1089, 0.7227, 0.7643], ["O", 0.3367, 0.4833, 0.6708], ["O", 0.1935, 0.3594, 0.6186], ["O", 0.004, 0.538, 0.9644], ["O", 0.1273, 0.7967, 0.619], ["Nb", 0.424, 0.2601, 0.8151], ["O", 0.6622, 0.2228, 0.8715], ["O", 0.45, 0.9362, 0.8605], ["O", 0.003, 0.606, 0.8154], ["O", 0.8864, 0.6238, 0.7198], ["Nb", 0.6877, 0.5624, 0.7076], ["O", 0.8909, 0.4531, 0.7573], ["O", 0.2336, 0.045, 0.6661], ["Nb", 0.1544, 0.1573, 0.9388], ["O", 0.8882, 0.4597, 0.8623], ["O", 0.4908, 0.4747, 0.9653], ["O", 0.8663, 0.6852, 0.7731]]}, "definitions": "The barrier for holes is the channel's valence edge less the insulator's, and that for electrons is the insulator's conduction edge less the channel's. By our own rule, the glass's valence edge passes over one filled level for every 20 anions, which in oxides usually puts it 0.2 to 0.7 eV under the highest, and with nitrogen can put it further. Its conduction edge passes over up to as many empty levels that are spread over fewer than ten atoms.", "run_times": ["r²SCAN and HSE06 on the channel's crystal (8 atoms): 8 s on 16 vCPUs (Intel Xeon).", "melt, quench and vibrations of the glass with PET-MAD, 6 runs (104 atoms): 958 to 1,610 s each on 4 vCPUs (AMD EPYC, Intel Xeon).", "r²SCAN relaxation of the glass in the DFT code, 6 runs (104 atoms): 196 to 941 s each on 16 vCPUs (AMD EPYC, Intel Xeon).", "levels of the glass in the DFT code, once with HSE06 and twice with dielectric-dependent PBE0, 6 runs (104 atoms): 243 to 630 s each on 16 vCPUs (AMD EPYC, Intel Xeon).", "melt and quench of the insulator on the channel with PET-MAD, 10 runs (284 atoms): 735 to 2,336 s each on 16 vCPUs (AMD EPYC, Intel Xeon).", "r²SCAN relaxation of the stack in the DFT code, 10 runs (380 atoms): 230 to 624 s each on 16 vCPUs (AMD EPYC, Intel Xeon)."]}